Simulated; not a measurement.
{"formula": "ScAgZn4", "space_group": "F-43m", "property": "optical response and colour of a metal", "method": {"name": "r²SCAN", "program": "dft", "known_error": "In our tests on 21 metals, its reflectance near 633 nm missed the measured one by 4 percentage points in the median, but by 19 to 28 in copper, TiN and AuAl₂, and in an earlier test by 38 in VN."}, "notes": ["The spectrum is that of independent particles, without local fields or spin–orbit coupling. The free electrons' damping isn't calculated, but taken as 0.1 eV. The transitions between bands are smeared by 0.1 eV, and their lifetimes, which would smooth peaks and dips, are left out.", "A reflectance is a flat surface's at normal incidence, and the colour is that of its mirror reflection in daylight. They and ε are means over polarisations. The film is free-standing and has that mean ε, and the sunlight is AM1.5G. The sphere is far smaller than the wavelength, and a value for a range is a mean over photon energy. The dip is the lowest clear local minimum from 390 to 750 nm, and its place is only rough.", "The lowest plasmon is taken as the first energy at which ε₁ rises through zero with an ε₂ under 2, or under 5 if that zero is sharp. The strongest peak of energy loss can lie far higher. Over 8 eV ε₁ often grazes zero, so the plasmon can be many eV wide, and another zero could have counted. Its energy hasn't been tested against measurement."], "values": {"unscreened_plasma_energy_of_free_electrons_eV": 4.9, "lowest_plasmon_eV": 11.62, "interband_onset_eV": null, "reflectance_percent": {"450 nm": 42, "550 nm": 62, "633 nm": 73, "650 nm": 72}, "permittivity_at_633_nm": {"ε1": -17, "ε2": 20}, "dip_in_reflectance": {"wavelength_nm": 460, "reflectance_percent": 40}, "interband_ε2": {"0.5 eV": 78, "0.75 eV": 20, "1 eV": 28, "1.25 eV": 29, "1.5 eV": 41, "2 eV": 17, "3 eV": 18, "5 eV": 6.9}, "plasmonic_quality_−ε1/ε2_at_633_nm": 0.86, "colour_CIELAB": {"L*": 82, "a*": 9, "b*": 18, "C*": 20}, "sunlight_absorbed_by_an_opaque_piece_percent": 37, "daylight_through_a_10_nm_film_percent": 35, "absorption_of_a_small_sphere_in_water_um2_per_um3": {"400 to 700 nm": 16, "700 to 1350 nm": 4.1}, "mean_interband_ε2_from_800_to_2500_nm": 33}, "structure": {"cell": {"a": 7.244}, "sites": [["Sc", "4a", 0, 0, 0], ["Ag", "4c", 0.25, 0.25, 0.25], ["Zn", "16e", 0.6255, 0.6255, 0.6255]], "relaxed_in": "r²SCAN", "starting_structure": "a calculated one from the Alexandria database"}, "ground_state": {"method": "r²SCAN", "program": "dft", "energy_above_hull_meV_per_atom": 67, "magnetic_order": "none"}, "notes_on_the_results": {"notes": ["The mean ε₁ first rises through zero at 1.20 eV, but with an ε₂ of 30 that is too damped to count as a plasmon. The lowest zero that is sharp, or has little loss, is the plasmon at 11.62 eV.", "Up to 8 eV, the mean ε₂ of the transitions between bands has local peaks of 44 at 1.6 eV, 23 at 3.2 eV and 17 at 4.0 eV. It is already over 1 at 0.3 eV, the lowest energy that is looked at, so no onset is given. A clear window, in which it stays under 1 just above the plasmon, is looked for only where the plasmon lies under 5 eV.", "Between 0.5 and 5 eV, a small sphere of it in water absorbs with its most prominent peak at 2.34 eV, where its cross-section for each volume is 30 μm² per μm³ and ε is −3.5 + 8.4i. By 5 eV that cross-section has risen further, to 75. The sphere's plasmon needs ε₁ near −3.5 and a small ε₂."]}, "run_times": {"this_property": ["r²SCAN single point with independent-particle optics (6 atoms, 9×9×9 k-mesh, 75 bands, k·p interpolation between the k-points): 49 s on 4 vCPUs (Intel Xeon)."]}}